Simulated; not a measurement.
{"step": "C2H2* → CHC* + H*", "face": "HfN(100)", "about": "Part of a network of reactions for the thermal atomic layer deposition of HfN on itself. The slab was cut from the crystal at rev-vdW-DF2's lattice (a = 4.529 Å), and is 6.9 Å thick, with its lowest 50% of atoms held and Hf and N outermost. In rev-vdW-DF2 it had the lowest surface energy of 6 endings with the film's own formula, of 6 low-index faces that aren't polar, each in its smallest cell. In rev-vdW-DF2's tests of this slab with Cl, CO and an adatom, a finer k-mesh than the energies' moved an energy of adsorption by up to 0.02 eV (1.1%), a wider cell (where the site was the same) by 0.01 eV (0.6%), and more held layers by 0.07 eV (3.0%), where the percentages are of those energies' mean size. Its low work function can bring the program's warning of density in the vacuum, but 7.5 Å more vacuum moved the energies of NH₃, NH₂ and Br by at most 0.001 eV (0.1% of their binding). Vibrations are taken on a rigid slab, so by the reduced mass the stretch of a bond to one of its N, other than H's, can be a quarter or more too low.", "method": "Plane-wave PAW DFT in our DFT code. rev-vdW-DF2 made the structures and vibrations, from starts that learned potentials proposed, and r²SCAN+rVV10, optB88-vdW and RPBE are single points on those structures. optB88-vdW is close kin to rev-vdW-DF2, so their agreement shows little, and RPBE has no dispersion, so it binds large fragments too weakly. A star marks what is adsorbed. Each fragment is alone in its cell on a clean face, where a film that grows is crowded and rough. Energies are electronic, with no zero-point energy unless they say so. The slab is Hf40N40, with its lowest 40 atoms held, in a cell of 1.03 nm² by 25 Å, with a dipole correction. Its k-mesh is 2×2 shifted for structures and 3×3 for energies, which are extrapolated from a Gaussian smearing of 0.2 eV. Each energy had a search for lower electronic states. rev-vdW-DF2's also tested for a magnet, and the other methods have spin only where it found one. Wavenumbers are with the slab held still, so by the reduced mass the stretch of a bond to one of its atoms is too low, by up to about half where that atom is much the lighter. Reactants and products are each at their lowest found, and apart, from runs that aren't among those timed here. Free molecules and solids were relaxed in rev-vdW-DF2 too, in cells and meshes of their own, and each method has one cutoff for them and the slab. Atoms count as bonded within 1.22 times the sum of their covalent radii plus 0.1 Å, and hollows of different stacking aren't told apart.", "search": "The learned potential PET-MAD began 18 scans and 40 guesses with the bonds half made, and refined the lowest, which it also tried at 24 other places. Another learned potential climbed from 32 copies of the lowest tops. DFT tried 1 of the lowest paths, and a lower one may exist. Moves between sites and conformers are taken to be faster than the step. One calculator jumped between all these structures, which is the likely cause of any warning on its trajectory's energy.", "known_errors": ["Against 15 barriers of small molecules on Ru, Rh, Ir and NiAl, derived from measurements (three are those of functionals that match molecular beams, one of them RPBE), the mean absolute error was 0.41 eV (46% of the mean size) in rev-vdW-DF2, 0.50 (55%) in r²SCAN+rVV10, 0.35 (39%) in optB88-vdW and 0.16 (18%) in RPBE. On average rev-vdW-DF2 put the 7 from the gas 0.56 eV (77%) too low, the 5 splittings on the surface 0.29 eV (31%) too low and the 3 recombinations 0.28 eV (22%) too high. In rev-vdW-DF2, 29 differences between them of over 0.2 eV (0.87 on average) were 58% off, and 86% had the right sign. So rev-vdW-DF2 missed our pass mark (0.2 eV and 25%, with differences under 50% off and 85% right in sign). RPBE met it. Trends between faces are barely tested. No measured case had a halogen, a precursor or a large ligand, or was on Mo or a silicide.", "A random 162 steps were searched again on PET-MAD alone, about three times as hard and from another seed. In rev-vdW-DF2 its top was over 0.1 eV lower (about 14% of a typical barrier) in 24, and that much higher in 11. Only 10 of the lower ones were converged saddles that lead to the products, and those were at most 0.5 eV lower.", "As a test of the program alone, VASP made r²SCAN+rVV10 single points on the same structures for 1099 steps of smaller fragments without spin. Its barriers differed from our DFT code's by a mean 0.004 eV (0.6% of their mean size), and by at most 0.03."], "outcome": "The top is a saddle that was converged on DFT's forces, with a negative curvature along its mode. DFT relaxations from its two sides gave the structures before and after it. Those could stop at 0.05 eV/Å, so either may be a shelf and no true minimum.", "top_above_the_reactants_eV": {"rev-vdW-DF2": 0.92, "r²SCAN+rVV10": 0.96, "optB88-vdW": 0.97, "RPBE": 1.11, "range": "0.19 eV, 19% of their mean size (0.05 eV without RPBE)"}, "top_above_the_free_molecule_eV": {"rev-vdW-DF2": -0.87, "r²SCAN+rVV10": -1.29, "optB88-vdW": -0.99, "RPBE": -0.33, "range": "0.96 eV, 110% of their mean size (0.42 eV without RPBE)", "signs": "agree"}, "reaction_energy_eV": {"rev-vdW-DF2": 0.04, "r²SCAN+rVV10": -0.08, "optB88-vdW": -0.02, "RPBE": 0.09, "range": "0.17 eV, of values near zero (0.12 eV without RPBE)", "signs": "differ"}, "rates": {"about": "By transition-state theory, at kT/h over the highest in free energy of the top and the two sides, with no tunnelling, diffusion or count of equivalent paths. Where two fragments meet, a constant is per site, and is to be multiplied by both coverages. The adsorbate's atoms vibrate harmonically on a rigid slab, with imaginary modes and those under 50 cm⁻¹ raised to that, which understates the entropy of what is loosely bound.", "°C": [200, 300, 400], "forward": {"rev-vdW-DF2_zero_point_change_to_the_top_eV": -0.16, "rev-vdW-DF2_prefactor_over_the_top_at_300_°C_per_s": "6.8e+12", "log10_rate_constant_per_s": {"rev-vdW-DF2": [4.6, 6.1, 7.2], "r²SCAN+rVV10": [4.3, 5.8, 6.9], "optB88-vdW": [4.1, 5.7, 6.8], "RPBE": [2.6, 4.5, 5.8], "range": [2.0, 1.6, 1.4], "range_without_RPBE": [0.5, 0.4, 0.4]}}, "backward": {"rev-vdW-DF2_zero_point_change_to_the_top_eV": -0.03, "rev-vdW-DF2_prefactor_over_the_top_at_300_°C_per_s": "5.4e+12", "log10_rate_constant_per_s": {"rev-vdW-DF2": [3.6, 5.2, 6.3], "r²SCAN+rVV10": [2.0, 3.9, 5.2], "optB88-vdW": [2.5, 4.3, 5.5], "RPBE": [2.1, 4.0, 5.3], "range": [1.6, 1.3, 1.1], "range_without_RPBE": [1.6, 1.3, 1.1]}}, "from_the_gas": {"about": "Of an ideal gas that is trapped at every collision, and then either leaves or takes this step, on 15 sites a nm².", "collisions_per_site_and_s_at_10_Pa": [16000.0, 14000.0, 13000.0], "log10_chance_per_collision": {"rev-vdW-DF2": [0.0, 0.0, 0.0], "r²SCAN+rVV10": [0.0, 0.0, 0.0], "optB88-vdW": [0.0, 0.0, 0.0], "RPBE": [0.0, -0.1, -0.3], "range": [0.0, 0.1, 0.3], "range_without_RPBE": [0.0, 0.0, 0.0]}}}, "in_rev-vdW-DF2": {"apart": {"C2H2*": "C to 1 Hf (×2)", "CHC*": "C to 2 Hf; C to 1 Hf", "H*": "H to 1 Hf"}, "along_the_path": {"before": {"eV_against_the_top_on_the_structures_mesh": -0.85, "parting_C3–H4_Å": 1.11, "bonded": "C to 1 Hf; C to 2 Hf"}, "top": {"eV_against_the_top_on_the_structures_mesh": 0.0, "parting_C3–H4_Å": 1.63, "bonded": "C to 1 Hf; C to 2 Hf; H to 1 Hf"}, "after": {"eV_against_the_top_on_the_structures_mesh": -0.48, "parting_C3–H4_Å": 2.61, "bonded": "C to 1 Hf; C to 2 Hf; H to 2 Hf"}}, "at_the_top": {"bonds_to_the_slab_Å": {"C1–Hf(s)": [2.31], "C3–Hf(s)": [2.18, 2.42], "H4–Hf(s)": [2.02]}, "own_bonds_Å": {"C1–H2": 1.09, "C1–C3": 1.3}, "bader_charge_e": -1.27, "bader_charges_e": {"C1": -0.48, "H2": 0.07, "C3": -0.56, "H4": -0.29}, "work_function_eV": {"clean": 2.87, "with_it": 3.3}, "d_band_centre_of_the_bonded_atoms_when_clean_eV": 1.44, "largest_move_of_a_slab_atom_Å": 0.32, "wavenumbers_cm-1": "869i 144 278 339 381 495 589 670 781 1199 1564 3113", "structure_Å": "C1 0.00 0.00 2.41; H2 -0.52 0.11 3.36; C3 1.15 0.31 1.88; H4 1.82 1.80 1.79; Hf(s) -0.46 -0.26 0.16; Hf(s) 2.42 0.75 0.17"}}, "notes": ["No barrier was sought between the gas and its adsorbed state."], "run_times": ["a search for a fragment's poses with the learned potential PET-MAD (84 atoms): 193 s on 16 vCPUs (Intel Xeon).", "a search for a step's saddles with the learned potential PET-MAD (84 atoms): 738 s on 16 vCPUs (Intel Xeon).", "rev-vdW-DF2 search for a saddle and its ends in our DFT code, with the learned potential PET-MAD choosing the steps (84 atoms): 1,347 s on 16 vCPUs (Intel Xeon).", "rev-vdW-DF2 relaxation of a slab in our DFT code (80 atoms): 41 s on 16 vCPUs (AMD EPYC).", "rev-vdW-DF2 single point on a slab in our DFT code, with a search for lower electronic states, 3 runs (80 to 84 atoms): 50 to 641 s each on 16 vCPUs (AMD EPYC, Intel Xeon).", "r²SCAN+rVV10 single point on a slab in our DFT code, with a search for lower electronic states, 2 runs (80 to 84 atoms): 185 to 282 s each on 16 vCPUs (AMD EPYC).", "optB88-vdW single point on a slab in our DFT code, with a search for lower electronic states, 2 runs (80 to 84 atoms): 68 to 170 s each on 16 vCPUs (AMD EPYC, Intel Xeon).", "RPBE single point on a slab in our DFT code, with a search for lower electronic states, 2 runs (80 to 84 atoms): 60 to 95 s each on 16 vCPUs (AMD EPYC).", "searches for saddles and their ends with a learned potential, and not DFT (84 atoms): 18 s on one shared H100.", "rev-vdW-DF2 force constants of an adsorbate by finite differences in our DFT code (84 atoms): 341 s on 16 vCPUs (AMD EPYC)."]}